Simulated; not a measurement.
{"fragment": "OH", "formula": "HO", "face": "HfSi(210)", "about": "Part of a network of reactions for the thermal atomic layer deposition of HfSi on itself. The slab was cut from the crystal at rev-vdW-DF2's lattice (a = 6.878, b = 3.778, c = 5.234 Å), and is 6.0 Å thick, with its lowest 42% of atoms held and Si outermost. In rev-vdW-DF2 it had the lowest surface energy of 39 endings of 9 low-index faces that aren't polar, each in its smallest cell, at chemical potentials midway between those of the film's equilibria with its two neighbouring solids. In rev-vdW-DF2's tests of this slab with Cl, CO and an adatom, a finer k-mesh than the energies' moved an energy of adsorption by up to 0.004 eV (0.2%), a wider cell (where the site was the same) by 0.009 eV (0.5%), and more held layers by 0.07 eV (4.1%), where the percentages are of those energies' mean size.", "method": "Plane-wave PAW DFT. rev-vdW-DF2 made the structures and vibrations, from starts that learned potentials proposed, and r²SCAN+rVV10, optB88-vdW and RPBE are single points on those structures. optB88-vdW is close kin to rev-vdW-DF2, so their agreement shows little, and RPBE has no dispersion, so it binds large fragments too weakly. A star marks what is adsorbed. Each fragment is alone in its cell on a clean face, where a film that grows is crowded and rough. Energies are electronic, with no zero-point energy unless they say so. The slab is Hf24Si24, with its lowest 20 atoms held, in a cell of 1.07 nm² by 22.5 Å, with a dipole correction. Its k-mesh is 2×2 shifted for structures and 3×3 for energies, which are extrapolated from a Gaussian smearing of 0.2 eV. Each energy had a search for lower electronic states. rev-vdW-DF2's also tested for a magnet, and the other methods have spin only where it found one. Free molecules and solids were relaxed in rev-vdW-DF2 too, in cells and meshes of their own, and each method has one cutoff for them and the slab. Atoms count as bonded within 1.22 times the sum of their covalent radii plus 0.1 Å, and hollows of different stacking aren't told apart. Wavenumbers are with the slab held still, so by the reduced mass the stretch of a bond to one of its atoms is too low, by up to about half where that atom is much the lighter.", "search": "The learned potential PET-MAD relaxed 32 starts, which were made by docking it at random sites. It then tried 16 changes to the lowest. Another learned potential relaxed 48 more starts. DFT relaxed 4 of the proposed structures.", "known_errors": ["Against 9 binding energies of H, O and small molecules on Ru, Rh and Ir, derived from measurements, the mean absolute error was 0.33 eV (29% of the mean size) in rev-vdW-DF2, 0.49 (43%) in r²SCAN+rVV10, 0.33 (29%) in optB88-vdW and 0.29 (25%) in RPBE. In rev-vdW-DF2, all of them were too strong. RPBE's error is mostly that of NH₃ and two alkanes, which it binds too weakly or not at all. In rev-vdW-DF2, 7 differences between them of over 0.2 eV (0.61 on average) were 25% off, and 100% had the right sign. So rev-vdW-DF2 missed our pass mark (0.2 eV and 25%, with differences under 50% off and 85% right in sign). Trends between faces are barely tested. No measured case had a halogen, a precursor or a large ligand, or was on Mo or a compound.", "A random 75 early fragments were searched again, about three times as hard and from another seed. In rev-vdW-DF2 that found a state over 0.1 eV lower (3% of a mean formation energy) in 6 of them, by at most 0.8 eV. The larger ones among them had had about 50 to 65 starts on PET-MAD, where later ones have 112."], "formation_energy_eV": {"reaction": "H2O(g) → OH* + 0.5 H2(g)", "rev-vdW-DF2": -1.27, "r²SCAN+rVV10": -1.32, "optB88-vdW": -1.37, "RPBE": -0.97, "range": "0.40 eV, 32% of their mean size (0.10 eV without RPBE)", "signs": "agree"}, "in_rev-vdW-DF2": {"bonded": "O to 1 Hf", "bonds_to_the_slab_Å": {"O1–Hf(s)": [1.92]}, "own_bonds_Å": {"O1–H2": 0.96}, "bader_charge_e": -0.61, "bader_charges_e": {"O1": -1.19, "H2": 0.58}, "work_function_eV": {"clean": 4.4, "with_it": 4.3}, "d_band_centre_of_the_bonded_atoms_when_clean_eV": 1.36, "largest_move_of_a_slab_atom_Å": 0.39, "wavenumbers_cm-1": "103 127 204 267 615 3806", "poses_and_their_eV_above_it_on_the_structures_mesh": [["O to 1 Hf", 0.0], ["O to 2 Hf", 0.21], ["O to 2 Hf", 0.32]], "structure_Å": "O1 0.00 0.00 1.86; H2 -0.42 -0.26 2.69; Hf(s) -0.02 0.17 -0.06"}, "run_times": ["a search for a fragment's poses with the learned potential PET-MAD (50 atoms): 71 s on 16 vCPUs (AMD EPYC).", "relaxations with a learned potential, and not DFT (50 atoms): 6 s on one shared H100.", "rev-vdW-DF2 relaxation of a slab, 5 runs (48 to 50 atoms): 46 to 168 s each on 16 vCPUs (AMD EPYC, Intel Xeon).", "rev-vdW-DF2 single point on a slab, with a search for lower electronic states, 3 runs (48 to 50 atoms): 25 to 377 s each on 16 vCPUs (Intel Xeon).", "r²SCAN+rVV10 single point on a slab, with a search for lower electronic states, 2 runs (48 to 50 atoms): 90 to 133 s each on 16 vCPUs (AMD EPYC, Intel Xeon).", "optB88-vdW single point on a slab, with a search for lower electronic states, 2 runs (48 to 50 atoms): 50 to 62 s each on 16 vCPUs (AMD EPYC, Intel Xeon).", "RPBE single point on a slab, with a search for lower electronic states, 2 runs (48 to 50 atoms): 24 to 131 s each on 16 vCPUs (AMD EPYC, Intel Xeon).", "rev-vdW-DF2 force constants of an adsorbate by finite differences in the DFT code (50 atoms): 122 s on 16 vCPUs (AMD EPYC)."]}